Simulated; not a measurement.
{"formula": "TlBaNpS4", "space_group": "I4mm", "property": "Mössbauer parameters", "of": {"nucleus": "237Np"}, "method": {"name": "r²SCAN+rVV10", "program": "dft", "known_error": "In our tests its isomer shifts missed 6 measured ones by 6 mm/s on average, of a range of 92."}, "notes": ["The parameters are for atoms at rest. They are calculated with harder PAW data than usual. Velocities are for the γ ray of 59.54 keV. The coupling is eQVzz, for the ground level's tabulated quadrupole moment Q of +3886 mb (Stone, IAEA, INDC(NDS)-0833, 2021).", "The isomer shift is against NpAl₂, from the density at the nucleus by a straight line that is fitted to the measured shifts of 6 sites. So few sites, of which only one is in a metal, make the known error itself unsure. The one of Np(VI) was missed by 16 mm/s when it was left out of the fit. We haven't compared this nucleus's calculated couplings with measured ones.", "Spin–orbit coupling is left out, which can move the gradients at and beside Tl and Np. In our tests it moved some heavy elements' by next to nothing, and Bi's in Bi₂Se₃ by over half.", "The gradients are those of the magnetic state, whose order, uneven filling of the orbitals or slight distortion can give a site a gradient or an asymmetry that the structure's symmetry forbids.", "The remaining notes are on the crystal's structure and ground state.", "A partly filled 5f shell has several states in r²SCAN, and a calculation can end in one that is up to 0.1 eV per atom above the lowest, with another gap and another ranking of the magnetic orders.", "The ground state's moments on neptunium are the spins alone, without the orbital moments that spin–orbit coupling brings. The real moments on neptunium, and their order, may be quite different, or they may vanish.", "r²SCAN puts the filled 5f levels of neptunium too high and the empty ones too low, so the real gap may be much wider than r²SCAN's.", "The ground state's two gaps alone don't show whether spin–orbit coupling has inverted the bands.", "With spin–orbit coupling a gap in r²SCAN+rVV10 is usually too narrow, unless the bands are inverted, so it needn't be nearer the real one than the gap without.", "r²SCAN+rVV10 can choose the wrong magnetic order, or give one to a crystal that really has none."], "caution": "The crystal's structure or ground state is in some doubt; see the notes after the results.", "values": {"sites": {"Np": {"isomer_shift_mm_per_s": -23, "quadrupole_coupling_mm_per_s": null}}}, "structure": {"cell": {"a": 5.187, "c": 15.464}, "sites": [["Tl", "2a", 0, 0, 0], ["Ba", "2a", 0, 0, 0.2785], ["Np", "2a", 0, 0, 0.639], ["S", "2a", 0, 0, 0.4782], ["S", "2a", 0, 0, 0.8037], ["S", "4b", 0, 0.5, 0.1473]], "relaxed_in": "r²SCAN+rVV10", "starting_structure": "a calculated one from the Alexandria database"}, "ground_state": {"method": "r²SCAN+rVV10", "program": "dft", "energy_above_hull_meV_per_atom": 151, "magnetic_order": "antiferromagnetic", "kind_of_order_is_decided_in_this_method": false}, "notes_on_the_results": {"notes": ["At Np the calculation gives a quadrupole coupling eQVzz of +15.12 mm/s, from Vzz = +7.73 at 32° to its shortest bond (to S) and η = 0.20, with Vzz in 10²¹ V/m².", "No quadrupole coupling is given as a value, since the f shell may be partly filled, and this calculation can't be relied on for which of its orbitals are filled.", "No hyperfine field is given, since at Np it usually comes mostly from the 5f electrons' orbital moment, which needs spin–orbit coupling.", "The remaining notes are on the crystal's structure and ground state.", "The magnetic order is undecided, since the states that were compared may fill their orbitals differently.", "In its magnetic order, a distortion strains the crystal by up to 0.5% and shifts atoms by up to 0.03 Å, which is averaged out in the structure that is given."]}, "run_times": {"this_property": ["r²SCAN+rVV10 single point with electric field gradients (14 atoms, 108 k-points, spin-polarised, 800 eV cutoff): 8.5 min on 16 vCPUs (Intel Xeon)."]}}